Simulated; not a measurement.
{"formula": "Ba2Au5Zn5", "space_group": "Pmmm", "property": "plasma frequency and Fermi velocity", "method": {"name": "r²SCAN", "program": "The DFT code and BoltzTraP2 26.3.1", "known_error": "In our tests on 28 metals, its plasma frequencies missed the measured ones by 13% in the median and were mostly too high, most of all in the magnets Fe and FeSn, at 1.7 and 2.6 times the measured."}, "notes": ["BoltzTraP2 interpolated the bands from 13776 irreducible k-points. The sums over the Fermi surface are at 300 K, without spin–orbit coupling. The plasma frequency is Drude's, unscreened. All electrons are taken to have one mean free path λ, which isn't calculated. Correlations that make electrons heavier are left out."], "caution": "The crystal's structure or ground state is in some doubt; see the notes after the results.", "values": {"plasma_frequency_eV": 5.04, "rms_fermi_velocity_1e5_m_per_s": 7.13, "resistivity_times_mean_free_path_1e-16_ohm_m2": 16.0, "lowest_plasma_frequency_eV": 3.82, "highest_plasma_frequency_eV": 6.67, "resistivity_times_mean_free_path_along_best_axis_1e-16_ohm_m2": 9.95, "resistivity_times_mean_free_path_along_worst_axis_1e-16_ohm_m2": 24.7}, "structure": {"cell": {"a": 4.287, "b": 5.7, "c": 10.354}, "sites": [["Ba", "1a", 0, 0, 0], ["Ba", "1g", 0, 0.5, 0.5], ["Au", "1d", 0.5, 0, 0.5], ["Au", "2q", 0, 0, 0.3176], ["Au", "2r", 0, 0.5, 0.1684], ["Zn", "1f", 0.5, 0.5, 0], ["Zn", "4v", 0.5, 0.251, 0.2487]], "relaxed_in": "r²SCAN", "starting_structure": "a calculated one from the Alexandria database"}, "ground_state": {"method": "r²SCAN", "program": "dft", "energy_above_hull_meV_per_atom": 96, "magnetic_order": "none"}, "notes_on_the_results": {"notes": ["The plasma frequency is 6.67 eV along a, 4.14 along b and 3.82 along c, with a root mean square of 5.04. On their own k-mesh, these sums have 0.40 states per eV and atom at the Fermi level.", "The resistivity times λ is 9.95 × 10⁻¹⁶ Ω m² along a, 21.7 along b and 24.7 along c, with a harmonic mean of 16.0.", "The remaining notes are on the crystal's structure and ground state.", "The crystal lies 96 meV per atom above another structure of this formula, one built by analogy with a form of Ba₂Ag₅Al₅, in space group Amm2."]}, "run_times": {"this_property": ["r²SCAN single point with band energies, 33 runs (12 atoms, 180 k-points): from 15 s (bands at 320 k-points) to 84 s (bands at 1,059 k-points) on 16 vCPUs, summing to 29 min.", "BoltzTraP2, band interpolation and Boltzmann transport, 5 runs (12 atoms, 8 bands): from 7 s (150 irreducible k-points) to 51 s (2,496 irreducible k-points) on 4 vCPUs (AMD EPYC), summing to 91 s.", "BoltzTraP2, band interpolation and Boltzmann transport, 2 runs (12 atoms, 8 bands): 2.7 min (6,688 irreducible k-points) and 12 min (13,776 irreducible k-points) on 32 vCPUs (Intel Xeon).", "Together these used 16 vCPU-hours."]}}